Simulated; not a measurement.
{"formula": "Nb3Al", "space_group": "Pm-3n", "property": "relaxed structure and ground state", "method": {"name": "r²SCAN", "program": "dft", "in_general": "The crystal is relaxed with density functional theory in a plane-wave PAW code, using r²SCAN, a meta-GGA functional, with spin. DFT starts from a learned potential's guess (PET-MAD or PET-OMat) where that lies near the starting structure, and from the starting structure too where the guess goes far. A few collinear magnetic orders are tried wherever a moment survives, and the relaxation keeps the starting symmetry unless such an order lowers it. All this is at 0 K, for perfectly ordered crystals, without zero-point energy, spin–orbit coupling, a Hubbard U or long-range dispersion forces."}, "values": {"volume_Å3_per_atom": 17.42, "density_g_per_cm3": 7.29, "formation_energy_eV_per_atom": -0.224, "cohesive_energy_eV_per_atom": 5.95, "band_gap_eV": 0.0, "magnetic_order": "none"}, "structure": {"cell": {"a": 5.184}, "sites": [["Nb", "6c", 0.25, 0, 0.5], ["Al", "2a", 0, 0, 0]], "relaxed_in": "r²SCAN", "starting_structure": "a calculated one from the Materials Project", "before_relaxation": {"space_group": "Pm-3n", "cell": {"a": 5.207}, "sites": [["Nb", "6c", 0.25, 0, 0.5], ["Al", "2a", 0, 0, 0]]}}, "notes_on_the_results": {"notes": ["Relaxed Nb₃Al: space group Pm-3n, 8 atoms in the primitive cell, 17.42 Å³ per atom, 7.29 g/cm³", "Neighbours: Nb has 10 Nb (2 at 2.59 and 8 at 3.17 Å) and 4 Al at 2.90 Å. Al has 12 Nb at 2.90 Å [icosahedron].", "Formation energy: −0.224 eV per atom, from bcc Nb (space group Im-3m) and fcc Al (space group Fm-3m).", "Cohesive energy: 5.95 eV per atom, from free atoms. The elements' own are Nb 6.43, Al 3.59. The calculated values leave out spin–orbit coupling, which lowers the cohesive energy of this crystal by 0.06 eV per atom, to 5.89. That estimate has only the changes in the elements' own cohesive energies.", "Magnetism: no moments. No lower state came from starting with parallel or opposed spins. The first, coarse run had moments, which died in the relaxation.", "Band gap (r²SCAN): none, so it is a metal. The density of states at the Fermi level, averaged over about 0.1 eV, is 1.65 per eV per atom."]}, "run_times": {"this_calculation": ["r²SCAN single point, 11 runs: from 5 s to 24 s (both of those: 8 atoms, 256 k-points, spin-polarised, light settings) on 4 vCPUs, summing to 2.0 min.", "r²SCAN relaxation, 2 runs (8 atoms, 7×7×7 k-mesh, spin-polarised, 4 steps): 13 to 19 s each on 4 vCPUs (Intel Xeon).", "r²SCAN single point with band energies, 2 runs (8 atoms, 500 k-points, bands at 78 k-points): 6 to 11 s each on 4 vCPUs.", "Together these used 11 vCPU-minutes."]}}